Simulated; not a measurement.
{"material": "amorphous In₀.₆Y₀.₄O₀.₉₁N₀.₃₉ on GaAs", "family": "amorphous insulators on silicon, germanium and other cubic channels", "design": {"channel": "GaAs", "host": "In", "guest": "Y", "share": 0.4, "nitrogen": 0.3}, "what": "one cell of amorphous In₀.₆Y₀.₄O₀.₉₁N₀.₃₉", "formula": "In30Y20N20O45", "method": "Quenched from the melt with the learned potential PET-MAD, which also gave the vibrations, and relaxed with its cell in r²SCAN (our DFT code). The gap with vibrations is from one snapshot, so its difference from the gap at rest is noisy. A gap is at Γ. It passes over one filled level for every 20 anions, and up to as many empty ones that are spread over fewer than ten atoms. The optical permittivity is from r²SCAN in VASP.", "check_against_measurements": {"summary": "This method failed its check, against internal photoemission from one group on 12 channels and photoemission from seven groups on silicon. Between channels, a change in the insulator's conduction edge over the channel's valence edge was 0.68 eV off (root mean square), where 0.5 was allowed and predicting no change gives 0.70. A change of insulator was 0.69 eV off for electrons, against 0.64, and 0.87 for holes, against 0.92. Without silica, both were about twice as far off as predicting no change. Against internal photoemission, the conduction edges of insulators other than silica lay 0.5 eV too low on silicon, on average, and 0.5 eV too high on germanium. Barriers for holes were 0.7 eV too high on average, and Al₂O₃'s and HfO₂'s on silicon 0.9 to 2.3 eV too high. Nine of the alloy channels weren't compared, SiGe among them. The channel's gap, which the barrier for electrons subtracts, is unchecked, as are the density, the permittivity and the bonds.", "properties": {}}, "caveats": ["By our own rule, a cell is partly crystallised if its cations' strongest Bragg peak is over half a perfect crystal's. Glassy ones have 0.15 to 0.4 of it, and some lie between.", "The hybrid's gaps of these glasses can miss those of real films by about 2 eV either way. Silica's is 9.9 eV against a measured 8.9 (Afanas'ev and Stesmans, 2000)."], "quench_ps": 14.1, "partly_crystallised": false, "density_g_cm3": 5.83, "optical_permittivity_zz": 5.136, "gap_ev": {"r2scan": 1.385, "hse06": 2.118, "dielectric_dependent_pbe0": 2.422, "dielectric_dependent_pbe0_with_vibrations": 2.284}, "cations": {"In": {"anions_around": 4.5, "median_bond_angstrom": 2.15}, "Y": {"anions_around": 6.2, "median_bond_angstrom": 2.329}}, "largest_force_left_ev_angstrom": 0.053, "structure_from_learned_potential": {"lattice_angstrom": [[12.098, 0.0, 0.0], [0.0, 12.098, 0.0], [0.0, 0.0, 12.098]], "sites_fractional": [["In", 0.8003, 0.121, 0.6407], ["O", 0.6544, 0.0888, 0.7425], ["O", 0.1003, 0.4537, 0.4094], ["O", 0.2927, 0.7036, 0.0832], ["N", 0.7818, 0.0241, 0.5], ["O", 0.5994, 0.5562, 0.1698], ["In", 0.1117, 0.2034, 0.9671], ["In", 0.9308, 0.0766, 0.417], ["N", 0.2073, 0.6255, 0.8364], ["Y", 0.443, 0.5969, 0.0751], ["N", 0.9764, 0.1577, 0.5736], ["O", 0.1113, 0.5265, 0.1946], ["Y", 0.5134, 0.196, 0.6961], ["Y", 0.0553, 0.3408, 0.2382], ["Y", 0.4884, 0.4733, 0.5819], ["O", 0.2132, 0.9597, 0.4347], ["O", 0.3573, 0.5226, 0.2278], ["Y", 0.121, 0.9265, 0.0461], ["Y", 0.7386, 0.2071, 0.8905], ["O", 0.1559, 0.2003, 0.7829], ["In", 0.3685, 0.1802, 0.1257], ["In", 0.6816, 0.716, 0.1734], ["N", 0.6363, 0.3264, 0.2967], ["O", 0.9721, 0.8928, 0.4399], ["In", 0.6077, 0.1672, 0.1586], ["In", 0.1214, 0.8127, 0.4565], ["O", 0.9438, 0.9232, 0.0739], ["N", 0.8448, 0.7032, 0.1074], ["O", 0.2958, 0.9483, 0.1518], ["N", 0.244, 0.7053, 0.3943], ["O", 0.0995, 0.3505, 0.0605], ["N", 0.2938, 0.1897, 0.9671], ["Y", 0.427, 0.8932, 0.0071], ["O", 0.3083, 0.2099, 0.5766], ["In", 0.7048, 0.9579, 0.359], ["In", 0.6311, 0.4561, 0.8332], ["O", 0.109, 0.8674, 0.2291], ["N", 0.926, 0.5414, 0.7679], ["O", 0.0702, 0.7072, 0.6006], ["In", 0.2843, 0.2639, 0.4099], ["In", 0.449, 0.9834, 0.2651], ["O", 0.8059, 0.0591, 0.9563], ["Y", 0.1807, 0.0509, 0.2828], ["N", 0.5951, 0.0704, 0.3003], ["N", 0.7309, 0.7898, 0.3238], ["N", 0.6575, 0.5144, 0.671], ["In", 0.4155, 0.3228, 0.9388], ["In", 0.924, 0.3957, 0.016], ["O", 0.4903, 0.0426, 0.0888], ["O", 0.5888, 0.3049, 0.5672], ["In", 0.8041, 0.3347, 0.3316], ["In", 0.6665, 0.7025, 0.4614], ["In", 0.0514, 0.0744, 0.7076], ["Y", 0.8918, 0.0941, 0.1211], ["O", 0.0846, 0.1053, 0.1226], ["In", 0.0296, 0.3071, 0.4989], ["N", 0.8748, 0.4189, 0.1854], ["O", 0.0931, 0.4023, 0.6556], ["In", 0.9402, 0.5814, 0.1901], ["In", 0.9031, 0.6727, 0.9375], ["In", 0.2745, 0.7893, 0.2368], ["O", 0.7553, 0.4113, 0.9467], ["In", 0.2692, 0.063, 0.8411], ["O", 0.3695, 0.5958, 0.6299], ["O", 0.5506, 0.7612, 0.0623], ["O", 0.5689, 0.291, 0.8513], ["O", 0.4169, 0.3691, 0.4321], ["N", 0.5299, 0.5987, 0.4459], ["O", 0.8265, 0.674, 0.5418], ["N", 0.782, 0.755, 0.8361], ["N", 0.5233, 0.5826, 0.8937], ["O", 0.518, 0.8658, 0.8488], ["N", 0.501, 0.3051, 0.0984], ["O", 0.1887, 0.9686, 0.6939], ["O", 0.2662, 0.9017, 0.9158], ["Y", 0.8493, 0.864, 0.5769], ["In", 0.616, 0.7336, 0.892], ["N", 0.1261, 0.2219, 0.367], ["Y", 0.5074, 0.4707, 0.3091], ["Y", 0.9713, 0.5794, 0.4816], ["Y", 0.1742, 0.8076, 0.7912], ["O", 0.6695, 0.8211, 0.595], ["O", 0.0004, 0.5498, 0.0007], ["Y", 0.3245, 0.0153, 0.5683], ["Y", 0.925, 0.8326, 0.243], ["O", 0.4316, 0.822, 0.3108], ["O", 0.3381, 0.4747, 0.9748], ["O", 0.0678, 0.0357, 0.8926], ["O", 0.7519, 0.2246, 0.0847], ["O", 0.92, 0.2098, 0.2908], ["O", 0.4057, 0.0573, 0.7424], ["O", 0.8559, 0.9991, 0.2686], ["O", 0.4087, 0.8557, 0.5886], ["In", 0.9416, 0.3644, 0.7587], ["In", 0.3681, 0.5668, 0.8033], ["O", 0.9038, 0.9732, 0.7145], ["N", 0.7981, 0.2782, 0.7208], ["Y", 0.6801, 0.3977, 0.1157], ["N", 0.3553, 0.1387, 0.2985], ["In", 0.7456, 0.3841, 0.5901], ["O", 0.976, 0.672, 0.3353], ["In", 0.7842, 0.631, 0.7061], ["In", 0.3989, 0.7191, 0.4849], ["Y", 0.1807, 0.5453, 0.0252], ["In", 0.2178, 0.5504, 0.3266], ["N", 0.8769, 0.4079, 0.4757], ["O", 0.035, 0.7974, 0.9006], ["O", 0.9479, 0.2652, 0.9077], ["O", 0.3863, 0.382, 0.7481], ["In", 0.0901, 0.5753, 0.7234], ["Y", 0.5525, 0.9314, 0.6803], ["O", 0.5027, 0.0781, 0.547], ["Y", 0.5384, 0.2049, 0.4184], ["In", 0.2391, 0.315, 0.6911], ["Y", 0.8908, 0.9241, 0.892]]}, "structure_after_r2scan": {"lattice_angstrom": [[12.029, -0.325, -0.037], [-0.325, 11.985, -0.31], [-0.037, -0.31, 12.311]], "sites_fractional": [["In", 0.7995, 0.1257, 0.6451], ["O", 0.6584, 0.0771, 0.7478], ["O", 0.1545, 0.3881, 0.3413], ["O", 0.306, 0.7068, 0.0552], ["N", 0.7968, 0.0409, 0.4933], ["O", 0.6015, 0.5538, 0.1764], ["In", 0.1082, 0.2206, 0.9597], ["In", 0.9293, 0.0854, 0.3939], ["N", 0.2174, 0.6246, 0.8297], ["Y", 0.4503, 0.5972, 0.0743], ["N", 0.9721, 0.2073, 0.641], ["O", 0.133, 0.6046, 0.1829], ["Y", 0.5381, 0.201, 0.6971], ["Y", 0.0427, 0.2907, 0.2193], ["Y", 0.4908, 0.4714, 0.5814], ["O", 0.2361, 0.9397, 0.4295], ["O", 0.3632, 0.5279, 0.2157], ["Y", 0.1171, 0.9452, 0.0359], ["Y", 0.7345, 0.2032, 0.8964], ["O", 0.1765, 0.2165, 0.7882], ["In", 0.3508, 0.1642, 0.1304], ["In", 0.6836, 0.7142, 0.1944], ["N", 0.632, 0.3278, 0.2977], ["O", 0.9897, 0.9002, 0.4337], ["In", 0.5961, 0.1737, 0.1743], ["In", 0.125, 0.7952, 0.4549], ["O", 0.9338, 0.9091, 0.0603], ["N", 0.8517, 0.6889, 0.1442], ["O", 0.2671, 0.9868, 0.1419], ["N", 0.2538, 0.6979, 0.3887], ["O", 0.0982, 0.3719, 0.0582], ["N", 0.285, 0.193, 0.9778], ["Y", 0.4185, 0.8765, 0.0256], ["O", 0.2879, 0.1967, 0.5575], ["In", 0.6944, 0.9627, 0.3659], ["In", 0.6351, 0.4463, 0.8296], ["O", 0.1062, 0.8595, 0.2165], ["N", 0.9454, 0.5139, 0.6982], ["O", 0.0897, 0.7079, 0.6044], ["In", 0.2585, 0.2659, 0.4067], ["In", 0.4324, 0.9883, 0.2666], ["O", 0.8041, 0.0532, 0.945], ["Y", 0.1741, 0.0283, 0.2983], ["N", 0.5851, 0.0703, 0.31], ["N", 0.7298, 0.7911, 0.3501], ["N", 0.6665, 0.5214, 0.6771], ["In", 0.4157, 0.3216, 0.96], ["In", 0.9235, 0.4131, 0.014], ["O", 0.4817, 0.0437, 0.0969], ["O", 0.586, 0.3118, 0.5601], ["In", 0.8012, 0.3395, 0.3249], ["In", 0.6586, 0.7067, 0.485], ["In", 0.0611, 0.0865, 0.7157], ["Y", 0.867, 0.0786, 0.114], ["O", 0.0551, 0.1285, 0.1179], ["In", 0.0241, 0.3018, 0.507], ["N", 0.89, 0.4147, 0.1869], ["O", 0.1464, 0.4129, 0.5955], ["In", 0.9591, 0.5775, 0.215], ["In", 0.9136, 0.7133, 0.9872], ["In", 0.25, 0.7611, 0.218], ["O", 0.7539, 0.4125, 0.9528], ["In", 0.2822, 0.0706, 0.8467], ["O", 0.3639, 0.5859, 0.6367], ["O", 0.5741, 0.7588, 0.069], ["O", 0.5612, 0.2846, 0.8681], ["O", 0.4064, 0.3718, 0.4313], ["N", 0.5217, 0.6004, 0.4502], ["O", 0.8249, 0.6844, 0.563], ["N", 0.7975, 0.7482, 0.859], ["N", 0.5337, 0.5738, 0.898], ["O", 0.5159, 0.8496, 0.8642], ["N", 0.4928, 0.31, 0.1165], ["O", 0.1901, 0.9762, 0.7], ["O", 0.2696, 0.9108, 0.9166], ["Y", 0.8522, 0.876, 0.5594], ["In", 0.6269, 0.7307, 0.9043], ["N", 0.0845, 0.1799, 0.3833], ["Y", 0.4997, 0.4657, 0.3053], ["Y", 0.9558, 0.5824, 0.513], ["Y", 0.1814, 0.8061, 0.7872], ["O", 0.6696, 0.8428, 0.6012], ["O", 0.9983, 0.565, 0.9748], ["Y", 0.3281, 0.0138, 0.574], ["Y", 0.9267, 0.8289, 0.2594], ["O", 0.4137, 0.827, 0.2161], ["O", 0.3359, 0.4723, 0.9665], ["O", 0.0637, 0.0499, 0.8915], ["O", 0.7354, 0.2163, 0.0814], ["O", 0.8864, 0.2009, 0.2694], ["O", 0.4155, 0.066, 0.7446], ["O", 0.8443, 0.984, 0.2623], ["O", 0.3988, 0.8483, 0.6054], ["In", 0.9302, 0.3457, 0.75], ["In", 0.3786, 0.5613, 0.809], ["O", 0.9103, 0.9752, 0.702], ["N", 0.7582, 0.2858, 0.7244], ["Y", 0.6735, 0.3968, 0.1141], ["N", 0.3419, 0.1453, 0.3049], ["In", 0.7485, 0.3898, 0.5887], ["O", 0.9867, 0.6701, 0.3651], ["In", 0.8099, 0.6255, 0.7296], ["In", 0.3843, 0.7, 0.51], ["Y", 0.1793, 0.5541, 0.0072], ["In", 0.2256, 0.5393, 0.3136], ["N", 0.8821, 0.4014, 0.4712], ["O", 0.0454, 0.8091, 0.8985], ["O", 0.9415, 0.2742, 0.9045], ["O", 0.4072, 0.382, 0.7311], ["In", 0.1196, 0.5573, 0.7033], ["Y", 0.5448, 0.9235, 0.7058], ["O", 0.5, 0.0846, 0.5477], ["Y", 0.5158, 0.2084, 0.4222], ["In", 0.2547, 0.3143, 0.6775], ["Y", 0.8969, 0.9284, 0.8732]]}, "run_times": ["r²SCAN and HSE06 on the channel's crystal in our DFT code (8 atoms): 46 s on 16 vCPUs (Intel Xeon).", "melt, quench and vibrations of the glass with PET-MAD, 6 runs (115 atoms): 1,806 to 2,741 s each on 4 vCPUs (AMD EPYC).", "r²SCAN relaxation of the glass in our DFT code, 6 runs (115 atoms): 207 to 934 s each on 16 vCPUs (AMD EPYC, Intel Xeon).", "levels of the glass in our DFT code, once with HSE06 and twice with dielectric-dependent PBE0, 6 runs (115 atoms): 429 to 728 s each on 16 vCPUs (AMD EPYC, Intel Xeon).", "melt and quench of the insulator on the channel with PET-MAD, 10 runs (241 atoms): 912 to 1,546 s each on 16 vCPUs (AMD EPYC).", "r²SCAN relaxation of the stack in our DFT code, 10 runs (241 atoms): 264 to 825 s each on 16 vCPUs (AMD EPYC, Intel Xeon)."]}